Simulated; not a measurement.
{"formula": "Ba2Pd3AuSn4", "space_group": "P-4m2", "property": "electron–phonon coupling and superconductivity", "method": {"name": "An attempt at harmonic phonons and their coupling to the electrons by linear response in PBEsol, with spin–orbit coupling", "program": "dft", "known_error": "In our tests on 11 heavy superconductors it gave 0.4 to 3.4 times the measured transition temperatures, and typically 0.8 times."}, "notes": ["The second relaxation has no spin–orbit coupling.", "It's in PBEsol since we don't run r²SCAN's linear response with spin–orbit coupling."], "values": {"electron_phonon_coupling_lambda": null, "superconducting_temperature_K": null}, "structure": {"cell": {"a": 4.776, "c": 10.905}, "sites": [["Ba", "2g", 0, 0.5, 0.247], ["Pd", "1a", 0, 0, 0], ["Pd", "2g", 0, 0.5, 0.6236], ["Au", "1b", 0.5, 0.5, 0], ["Sn", "1c", 0.5, 0.5, 0.5], ["Sn", "1d", 0, 0, 0.5], ["Sn", "2g", 0, 0.5, 0.8747]], "relaxed_in": "r²SCAN", "starting_structure": "a calculated one from the Alexandria database"}, "ground_state": {"method": "r²SCAN", "program": "dft", "energy_above_hull_meV_per_atom": 7, "magnetic_order": "none"}, "notes_on_the_results": {"notes": ["No value is given. In PBEsol it has an imaginary harmonic phonon, of 3.8i meV at Γ. The crystal may distort, or be held by its atoms' own motion, or the functional may be wrong. A mode this small can also come from too few k-points. Over the two modes of that frequency, Sn has 37% of the atoms' mean square displacement, Pd 37% and Au 24%. That displacement is 100% in the plane of a and b. Of the mean square motion between Sn and its nearest neighbours (Pd and Au), 1% is along the bonds and the rest across them. For the linear response, the crystal was first relaxed again in PBEsol, where its volume is 3.1% smaller."]}, "run_times": {"this_property": ["PBEsol single point, 2 runs (10 atoms): 10 s (75 k-points) and 25 s (384 k-points) on 4 vCPUs (Intel Xeon).", "PBEsol relaxation (10 atoms, 144 k-points, 6 steps): 28 s on 4 vCPUs (Intel Xeon).", "PBEsol+SOC DFPT electron–phonon coupling with its ground state, Boltzmann resistivity and Eliashberg equations, stopped early after an imaginary phonon (10 atoms, 64 k-points, 8-point q-mesh): 11 min on 60 vCPUs (Intel Xeon).", "Together these used 11 vCPU-hours."]}}